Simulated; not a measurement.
{"formula": "Y2V2O7", "space_group": "P-1", "property": "relaxed structure and formation energy", "method": {"name": "r²SCAN+U (U = 1 eV on V)", "program": "dft", "known_error": "On oxides and halides with a U in our tests, it missed measured formation enthalpies by 0.03 eV per atom and volumes by 1% on average. Its competing phases and elements may have used any of our builds. Put on one zero, their energies agreed within 0.13 meV per atom in nine of ten, but about one magnetic run in fifty ended in another state."}, "notes": ["A learned potential took the relaxation's first steps, and DFT finished it. No distortion of lower symmetry was looked for, except any that an order of spins or orbitals brings, so the crystal may be unstable against one.", "The hull is built from a list of measured and predicted phases of these elements, in the same method. Most of those were relaxed by a learned potential and then loosely by DFT, which in a few left the potential's cell as it was.", "The energies of the metals with a U, and of O₂, F₂ and Cl₂, each have a shift that is fitted to measured formation enthalpies.", "A label such as Y1 counts that element's sites, in the structure's order.", "The formation energy is relative to hcp Y (ferromagnetic in r²SCAN, unlike the real metal; the moments lower that metal by about 40 meV per Y atom), V's fitted energy and O₂'s fitted energy.", "In our tests on oxides, the gap in r²SCAN with a U missed measured ones by 0.5 eV on average, and was about as often too wide as too narrow.", "r²SCAN+U can choose the wrong magnetic order, or give one to a crystal that really has none.", "With a U, an order of the d orbitals can distort a crystal far more than it really does."], "caution": "Some of these results are doubtful; see the notes after them.", "structure": {"cell": {"a": 5.787, "b": 7.261, "c": 8.158, "alpha": 82.98, "beta": 81.17, "gamma": 71.27}, "sites": [["Y", "2i", 0.1805, 0.3525, 0.3456], ["Y", "2i", 0.2016, 0.8407, 0.8437], ["V", "2i", 0.2325, 0.8354, 0.4417], ["V", "2i", 0.2865, 0.3072, 0.8994], ["O", "2i", 0.0521, 0.0851, 0.3514], ["O", "2i", 0.0947, 0.6436, 0.4252], ["O", "2i", 0.1118, 0.1436, 0.9347], ["O", "2i", 0.1259, 0.5468, 0.835], ["O", "2i", 0.4163, 0.3035, 0.08], ["O", "2i", 0.4439, 0.7974, 0.6032], ["O", "2i", 0.483, 0.7788, 0.2488]], "relaxed_in": "r²SCAN+U (U = 1 eV on V)", "before_relaxation": {"source": "a calculated one from the Materials Project", "space_group": "C2/m", "cell": {"a": 6.72, "b": 9.54, "c": 5.243, "beta": 100.69}, "sites": [["Y", "4g", 0, 0.312, 0], ["V", "4i", 0.2433, 0, 0.4011], ["O", "2c", 0, 0, 0.5], ["O", "4i", 0.4192, 0, 0.7211], ["O", "8j", 0.2291, 0.1613, 0.2072]]}}, "values": {"formation_energy_eV_per_atom": -3.171, "energy_above_hull_meV_per_atom": 79, "band_gap_eV": 0.77, "gap_is_direct": false, "least_direct_gap_eV": 0.83, "density_g_per_cm3": 4.07, "volume_Å3_per_atom": 14.54, "magnetic_order": "ferromagnetic", "kind_of_order_is_decided_in_this_method": false, "net_moment_μB_per_formula_unit": 2.0, "dimensions_of_bonding": 3, "is_polar": false, "nearest_neighbours_Å": {"V–O": 1.67, "Y–O": 2.17}, "neighbours": {"Y1 and Y2": "6 O at 2.17 to 2.38 Å", "V1": "5 O at 1.84 to 2.16 Å [VO₅ trigonal bipyramid]", "V2": "4 O (1 at 1.67, 2 at 1.75 and 1 at 1.76 Å) [VO₄ tetrahedron, angles 107 to 115°]", "O1": "2 V at 1.90 and 2.16 Å and 2 Y at 2.23 and 2.28 Å", "O2, O3, O4, O5 and O6": "1 V at 1.75 to 1.87 Å and 2 Y at 2.17 to 2.38 Å", "O7": "2 V at 1.67 and 1.96 Å (170° apart)"}, "shortest_distances_of_other_pairs_Å": {"V–V": 3.08, "Y–V": 3.26, "Y–Y": 3.48}, "lowest_mixture_of_other_formulas": [{"formula": "YVO4", "space_group": "I4_1/amd", "share_of_atoms": 0.545, "formation_energy_eV_per_atom": -3.222, "structure_is_from": "the Materials Project"}, {"formula": "YVO3", "space_group": "Pnma", "share_of_atoms": 0.455, "formation_energy_eV_per_atom": -3.285}], "energy_above_that_mixture_meV_per_atom": 79}, "notes_on_the_results": {"notes": ["The crystal's relaxation began in space group C2/m with 11 atoms in the primitive cell, and didn't keep that symmetry.", "Through its 6 O, each Y shares edges with 3 Y and 1 V, and corners with 5 V. Through its 5 O, V1 shares edges with 2 Y and 1 V, and corners with 4 Y and 1 V (V–O–V 170°). Through its 4 O, V2 shares corners with 6 Y and 1 V (V–O–V 170°).", "Another structure of this formula, one from the Materials Project in space group Fd-3m, lies 39 meV per atom below the crystal. That structure has a formation energy of −3.211 eV per atom and 11.4 Å³ per atom, and is listed with 22 atoms in its primitive cell. On its own mesh of k-points, that structure's gap is 0.5 eV in r²SCAN+U (a full calculation may find another magnetic order, and a gap that differs by about 1 eV).", "The magnetic order is undecided, since an order that lay near or below parallel spins in rougher runs has no final run on this structure.", "Occupations of the d shells' natural orbitals, out of 1 for each spin, with U = 1 eV on V: V1, majority 0.93, 0.88, 0.26, 0.24, 0.22 and minority 0.21, 0.20, 0.19, 0.09, 0.08; V2, majority 0.43, 0.39, 0.33, 0.32, 0.31 and minority 0.33, 0.32, 0.31, 0.26, 0.24.", "The electrons with a U may settle in several states, and this is the lowest that a search found in this cell. The orbitals with a U have less symmetry than the starting structure, and the atoms were free to follow.", "The band gap is indirect, from a point near k = (0.15, 0.48, 0.18) to the zone-boundary point k = (0, 0.5, 0.5). Both edges of the gap belong to the majority spin. The least direct gap within one spin lies at a point near k = (0.07, 0.48, 0.28). Here k is in the reciprocal axes of the conventional cell."]}, "run_times": {"relaxation_and_ground_state": ["The learned potential PET-OMat, first guess at the structure, which DFT may not use (11 atoms): 10 s on 4 vCPUs (AMD EPYC).", "r²SCAN+U single point, 14 runs (11 atoms): from 12 s (64 k-points, spin-polarised) to 31 s (160 k-points, spin-polarised, light settings) on 4 vCPUs (AMD EPYC), summing to 5.0 min.", "r²SCAN+U single point, 35 runs (spin-polarised): from 9 s (11 atoms, 192 k-points, light settings) to 91 s (22 atoms, 140 k-points) on 16 vCPUs (AMD EPYC), summing to 18 min.", "r²SCAN+U search for the lowest filling of the orbitals, 2 runs (11 atoms, 3×3×3 k-mesh, spin-polarised, light settings): 89 s to 2.1 min each on 4 vCPUs (AMD EPYC).", "r²SCAN+U search for the lowest filling of the orbitals (44 atoms, 6 k-points, spin-polarised, light settings): 28 s on 16 vCPUs (AMD EPYC).", "r²SCAN+U relaxation, 12 runs (spin-polarised): from 12 s (11 atoms, 126 k-points, 2 steps) to 14 min (44 atoms, 72 k-points, 25 steps) on 16 vCPUs (AMD EPYC), summing to 26 min.", "r²SCAN+U single point (44 atoms, 48 k-points, spin-polarised, light settings): 93 s on 16 vCPUs (AMD EPYC).", "r²SCAN+U single point with band energies, 3 runs (22 atoms, 140 k-points, spin-polarised): from 59 s (bands at 30 k-points) to 2.0 min (bands at 242 k-points) on 16 vCPUs (AMD EPYC), summing to 4.4 min.", "Together these used 14 vCPU-hours."]}}